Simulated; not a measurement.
{"formula": "Ti4Al3", "space_group": "P6/mmm", "property": "optical response and colour of a metal", "method": {"name": "r²SCAN", "program": "dft", "known_error": "In our tests on 21 metals, its reflectance near 633 nm missed the measured one by 4 percentage points in the median, but by 19 to 28 in copper, TiN and AuAl₂, and in an earlier test by 38 in VN."}, "notes": ["The spectrum is that of independent particles, without local fields or spin–orbit coupling. The free electrons' damping isn't calculated, but taken as 0.1 eV. The transitions between bands are smeared by 0.1 eV, and their lifetimes, which would smooth peaks and dips, are left out.", "A reflectance is a flat surface's at normal incidence, and the colour is that of its mirror reflection in daylight. They and ε are means over polarisations. The film is free-standing and has that mean ε, and the sunlight is AM1.5G. The sphere is far smaller than the wavelength, and a value for a range is a mean over photon energy.", "The lowest plasmon is taken as the first energy at which ε₁ rises through zero with an ε₂ under 2, or under 5 if that zero is sharp. The strongest peak of energy loss can lie far higher. Over 8 eV ε₁ often grazes zero, so the plasmon can be many eV wide, and another zero could have counted. Its energy hasn't been tested against measurement."], "values": {"unscreened_plasma_energy_of_free_electrons_eV": 3.51, "least_unscreened_plasma_energy_over_polarisations_eV": 2.97, "polarisation_of_plasmon_and_onset": "along c", "lowest_plasmon_eV": 17.09, "interband_onset_eV": null, "reflectance_percent": {"450 nm": 51, "550 nm": 57, "633 nm": 58, "650 nm": 59}, "permittivity_at_633_nm": {"ε1": -4.2, "ε2": 21}, "interband_ε2": {"0.5 eV": 82, "0.75 eV": 59, "1 eV": 42, "1.25 eV": 33, "1.5 eV": 31, "2 eV": 20, "3 eV": 10, "5 eV": 9.9}, "plasmonic_quality_−ε1/ε2_at_633_nm": 0.2, "colour_CIELAB": {"L*": 80, "a*": -2, "b*": 5, "C*": 6}, "sunlight_absorbed_by_an_opaque_piece_percent": 39, "daylight_through_a_10_nm_film_percent": 23, "width_of_hyperbolic_range_eV": 0.0, "absorption_of_a_small_sphere_in_water_um2_per_um3": {"400 to 700 nm": 19, "700 to 1350 nm": 4.5}, "mean_interband_ε2_from_800_to_2500_nm": 46}, "structure": {"cell": {"a": 5.145, "c": 4.934}, "sites": [["Ti", "2c", "1/3", "2/3", 0], ["Ti", "2e", 0, 0, 0.2297], ["Al", "3g", 0.5, 0, 0.5]], "relaxed_in": "r²SCAN", "starting_structure": "a calculated one from the Alexandria database"}, "ground_state": {"method": "r²SCAN", "program": "dft", "energy_above_hull_meV_per_atom": 5, "magnetic_order": "none"}, "notes_on_the_results": {"notes": ["The free electrons' plasma energy is 3.51 eV (3.0 across c and 4.4 along c). The plasmon is given for light polarised along c, where the crystal conducts best. That polarisation's ε₁ first rises through zero at 1.01 eV, but with an ε₂ of 39 that is too damped to count as a plasmon. The lowest zero that is sharp, or has little loss, is the plasmon at 17.09 eV.", "Up to 8 eV, the mean ε₂ of the transitions between bands has a local peak of 12 at 5.8 eV. For light polarised along c, the ε₂ of the transitions between bands is already over 1 at 0.3 eV, the lowest energy that is looked at, so no onset is given. A clear window, in which it stays under 1 just above the plasmon, is looked for only where the plasmon lies under 5 eV.", "At 633 nm, depending on the polarisation, it reflects 56% across c and 61% along c, a contrast of 5 points.", "Between 0.5 and 5 eV, a small sphere of it in water absorbs with its most prominent peak at 4.48 eV, where its cross-section for each volume is 53 μm² per μm³ and ε is −1.1 + 7.6i for the polarisation that absorbs most. The sphere's plasmon needs ε₁ near −3.5 and a small ε₂.", "From 5.03 eV to 5.87 eV, ε₁ is negative for one polarisation and positive for another, and that is the widest of several such stretches. But to count as hyperbolic it has to be larger in size than ε₂ in both, and no such range is 0.05 eV wide. Within that stretch it comes nearest at 5.44 eV, where ε is 3.5 + 7.9i across c and −3.9 + 11i along c."]}, "run_times": {"this_property": ["r²SCAN single point with independent-particle optics (7 atoms, 9×9×9 k-mesh, 55 empty bands): 6.2 min on 4 vCPUs (AMD EPYC)."]}}